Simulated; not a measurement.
{"series": "on AlN(10-10), with one NH₂ on each top Al and one H on each top N: first AlL₃ binds at N–H and loses L as HL; and in this step NH₃ replaces the grafted group's L with NH₂, releasing HL, helped by one NH₃ from the gas, which passes the proton on", "what_changes": "the ligand L", "about": "These values are gathered from the members' own records, and the series may have further members that aren't given here. A pair of members is compared in the methods that have both. The methods disagree on it if two put it in opposite orders, each by more than any stated margin, and it's otherwise too close to tell if one is within that margin. Signs are counted likewise. A percentage is null where the mean size is within the margin. Agreement between methods doesn't show that they're right.", "quantities": [{"quantity": "the barrier from the lowest earlier minimum on the surface to the saddle, in eV", "methods_and_checks": ["Plane-wave PAW DFT on slabs in the DFT code, with no zero-point terms. A learned potential proposed the structures, r²SCAN+rVV10 converged them, and any other method is a single point on those. This sort of step missed our check against measurements. Against 4 measured apparent activation energies, of silanes with silica's OH and of water with Al–CH₃, with zero-point terms added, r²SCAN+rVV10 was off by 0.27 eV on average (31% of their mean size), and too low in 2. On the same structures the error was 0.26 eV (30%) in HSE06-D3(BJ), 0.28 eV (33%) in rev-vdW-DF2, 0.48 eV (56%) in RPBE. Of 5 differences over 0.3 eV between those cases, r²SCAN+rVV10 had the right sign in 3, and was off by 0.45 eV (55%) on average. One reference was measured in supercritical CO₂, and one is our slope through two measured rates. No barrier of a metal precursor, or on a nitride, was checked. As a rough test of energies, one molecule's ligand exchanges in r²SCAN+rVV10 released this share of a whole cycle's measured heat, which includes the film's condensation: 72% for Al₂O₃. RPBE has no dispersion term, so can put a state that dispersion binds, as it does a large adsorbed molecule, far too high. The methods' agreement is therefore also counted without it."], "members": [{"member": "Et", "note": "Its own record lists a doubt.", "r²SCAN+rVV10": 1.76, "HSE06-D3(BJ)": 1.92, "rev-vdW-DF2": 1.69, "RPBE": 1.3, "ωB97M-V": 2.0}, {"member": "Me", "note": "Its own record lists a doubt.", "r²SCAN+rVV10": 1.98, "HSE06-D3(BJ)": 2.16, "rev-vdW-DF2": 1.9, "RPBE": 1.49, "ωB97M-V": 2.26}], "agreement": {"margin": 0.03, "all methods but RPBE": {"on_each_member's_sign": {"agree": 2, "disagree": 0}, "on_each_pair's_order": {"agree": 1, "disagree": 0}}, "all methods": {"on_each_member's_sign": {"agree": 2, "disagree": 0}, "on_each_pair's_order": {"agree": 1, "disagree": 0}}, "HSE06-D3(BJ) against r²SCAN+rVV10": {"on_each_member's_sign": {"agree": 2, "disagree": 0}, "on_each_pair's_order": {"agree": 1, "disagree": 0}, "mean_difference": 0.17, "mean_absolute_difference_as_percent_of_the_mean_size": 9.1, "mean_absolute_difference_in_changes_between_members_as_percent_of_their_mean_size": 9.1}, "rev-vdW-DF2 against r²SCAN+rVV10": {"on_each_member's_sign": {"agree": 2, "disagree": 0}, "on_each_pair's_order": {"agree": 1, "disagree": 0}, "mean_difference": -0.075, "mean_absolute_difference_as_percent_of_the_mean_size": 4.0, "mean_absolute_difference_in_changes_between_members_as_percent_of_their_mean_size": 4.5}, "ωB97M-V against r²SCAN+rVV10": {"on_each_member's_sign": {"agree": 2, "disagree": 0}, "on_each_pair's_order": {"agree": 1, "disagree": 0}, "mean_difference": 0.26, "mean_absolute_difference_as_percent_of_the_mean_size": 13.9, "mean_absolute_difference_in_changes_between_members_as_percent_of_their_mean_size": 18.2}, "RPBE against r²SCAN+rVV10": {"on_each_member's_sign": {"agree": 2, "disagree": 0}, "on_each_pair's_order": {"agree": 1, "disagree": 0}, "mean_difference": -0.475, "mean_absolute_difference_as_percent_of_the_mean_size": 25.4, "mean_absolute_difference_in_changes_between_members_as_percent_of_their_mean_size": 13.6}}}, {"quantity": "the largest rise on the whole way from the reactants to the products, any desorption included, in eV", "methods_and_checks": ["Plane-wave PAW DFT on slabs in the DFT code, with no zero-point terms. A learned potential proposed the structures, r²SCAN+rVV10 converged them, and any other method is a single point on those. This sort of step missed our check against measurements. Against 4 measured apparent activation energies, of silanes with silica's OH and of water with Al–CH₃, with zero-point terms added, r²SCAN+rVV10 was off by 0.27 eV on average (31% of their mean size), and too low in 2. On the same structures the error was 0.26 eV (30%) in HSE06-D3(BJ), 0.28 eV (33%) in rev-vdW-DF2, 0.48 eV (56%) in RPBE. Of 5 differences over 0.3 eV between those cases, r²SCAN+rVV10 had the right sign in 3, and was off by 0.45 eV (55%) on average. One reference was measured in supercritical CO₂, and one is our slope through two measured rates. No barrier of a metal precursor, or on a nitride, was checked. As a rough test of energies, one molecule's ligand exchanges in r²SCAN+rVV10 released this share of a whole cycle's measured heat, which includes the film's condensation: 72% for Al₂O₃. RPBE has no dispersion term, so can put a state that dispersion binds, as it does a large adsorbed molecule, far too high. The methods' agreement is therefore also counted without it."], "members": [{"member": "Et", "note": "Its own record lists a doubt.", "r²SCAN+rVV10": 1.76, "HSE06-D3(BJ)": 1.92, "rev-vdW-DF2": 1.69, "RPBE": 1.3, "ωB97M-V": 2.0}, {"member": "Me", "note": "Its own record lists a doubt.", "r²SCAN+rVV10": 1.98, "HSE06-D3(BJ)": 2.16, "rev-vdW-DF2": 1.9, "RPBE": 1.49, "ωB97M-V": 2.26}], "agreement": {"margin": 0.03, "all methods but RPBE": {"on_each_member's_sign": {"agree": 2, "disagree": 0}, "on_each_pair's_order": {"agree": 1, "disagree": 0}}, "all methods": {"on_each_member's_sign": {"agree": 2, "disagree": 0}, "on_each_pair's_order": {"agree": 1, "disagree": 0}}, "HSE06-D3(BJ) against r²SCAN+rVV10": {"on_each_member's_sign": {"agree": 2, "disagree": 0}, "on_each_pair's_order": {"agree": 1, "disagree": 0}, "mean_difference": 0.17, "mean_absolute_difference_as_percent_of_the_mean_size": 9.1, "mean_absolute_difference_in_changes_between_members_as_percent_of_their_mean_size": 9.1}, "rev-vdW-DF2 against r²SCAN+rVV10": {"on_each_member's_sign": {"agree": 2, "disagree": 0}, "on_each_pair's_order": {"agree": 1, "disagree": 0}, "mean_difference": -0.075, "mean_absolute_difference_as_percent_of_the_mean_size": 4.0, "mean_absolute_difference_in_changes_between_members_as_percent_of_their_mean_size": 4.5}, "ωB97M-V against r²SCAN+rVV10": {"on_each_member's_sign": {"agree": 2, "disagree": 0}, "on_each_pair's_order": {"agree": 1, "disagree": 0}, "mean_difference": 0.26, "mean_absolute_difference_as_percent_of_the_mean_size": 13.9, "mean_absolute_difference_in_changes_between_members_as_percent_of_their_mean_size": 18.2}, "RPBE against r²SCAN+rVV10": {"on_each_member's_sign": {"agree": 2, "disagree": 0}, "on_each_pair's_order": {"agree": 1, "disagree": 0}, "mean_difference": -0.475, "mean_absolute_difference_as_percent_of_the_mean_size": 25.4, "mean_absolute_difference_in_changes_between_members_as_percent_of_their_mean_size": 13.6}}}, {"quantity": "the saddle's energy from the gas, in eV", "methods_and_checks": ["Plane-wave PAW DFT on slabs in the DFT code, with no zero-point terms. A learned potential proposed the structures, r²SCAN+rVV10 converged them, and any other method is a single point on those. This sort of step missed our check against measurements. Against 4 measured apparent activation energies, of silanes with silica's OH and of water with Al–CH₃, with zero-point terms added, r²SCAN+rVV10 was off by 0.27 eV on average (31% of their mean size), and too low in 2. On the same structures the error was 0.26 eV (30%) in HSE06-D3(BJ), 0.28 eV (33%) in rev-vdW-DF2, 0.48 eV (56%) in RPBE. Of 5 differences over 0.3 eV between those cases, r²SCAN+rVV10 had the right sign in 3, and was off by 0.45 eV (55%) on average. One reference was measured in supercritical CO₂, and one is our slope through two measured rates. No barrier of a metal precursor, or on a nitride, was checked. As a rough test of energies, one molecule's ligand exchanges in r²SCAN+rVV10 released this share of a whole cycle's measured heat, which includes the film's condensation: 72% for Al₂O₃. RPBE has no dispersion term, so can put a state that dispersion binds, as it does a large adsorbed molecule, far too high. The methods' agreement is therefore also counted without it."], "members": [{"member": "Et", "note": "Its own record lists a doubt.", "r²SCAN+rVV10": 0.89, "HSE06-D3(BJ)": 1.06, "rev-vdW-DF2": 0.9, "RPBE": 1.27, "ωB97M-V": 1.17}, {"member": "Me", "note": "Its own record lists a doubt.", "r²SCAN+rVV10": 1.18, "HSE06-D3(BJ)": 1.36, "rev-vdW-DF2": 1.19, "RPBE": 1.49, "ωB97M-V": 1.49}], "agreement": {"margin": 0.03, "all methods but RPBE": {"on_each_member's_sign": {"agree": 2, "disagree": 0}, "on_each_pair's_order": {"agree": 1, "disagree": 0}}, "all methods": {"on_each_member's_sign": {"agree": 2, "disagree": 0}, "on_each_pair's_order": {"agree": 1, "disagree": 0}}, "HSE06-D3(BJ) against r²SCAN+rVV10": {"on_each_member's_sign": {"agree": 2, "disagree": 0}, "on_each_pair's_order": {"agree": 1, "disagree": 0}, "mean_difference": 0.175, "mean_absolute_difference_as_percent_of_the_mean_size": 16.9, "mean_absolute_difference_in_changes_between_members_as_percent_of_their_mean_size": 3.4}, "rev-vdW-DF2 against r²SCAN+rVV10": {"on_each_member's_sign": {"agree": 2, "disagree": 0}, "on_each_pair's_order": {"agree": 1, "disagree": 0}, "mean_difference": 0.01, "mean_absolute_difference_as_percent_of_the_mean_size": 1.0, "mean_absolute_difference_in_changes_between_members_as_percent_of_their_mean_size": 0.0}, "ωB97M-V against r²SCAN+rVV10": {"on_each_member's_sign": {"agree": 2, "disagree": 0}, "on_each_pair's_order": {"agree": 1, "disagree": 0}, "mean_difference": 0.295, "mean_absolute_difference_as_percent_of_the_mean_size": 28.5, "mean_absolute_difference_in_changes_between_members_as_percent_of_their_mean_size": 10.3}, "RPBE against r²SCAN+rVV10": {"on_each_member's_sign": {"agree": 2, "disagree": 0}, "on_each_pair's_order": {"agree": 1, "disagree": 0}, "mean_difference": 0.345, "mean_absolute_difference_as_percent_of_the_mean_size": 33.3, "mean_absolute_difference_in_changes_between_members_as_percent_of_their_mean_size": 24.1}}}, {"quantity": "the adsorption energy, in eV", "methods_and_checks": ["Plane-wave PAW DFT on slabs in the DFT code, with no zero-point terms. A learned potential proposed the structures, r²SCAN+rVV10 converged them, and any other method is a single point on those. This sort of step missed our check against measurements. Against 4 measured apparent activation energies, of silanes with silica's OH and of water with Al–CH₃, with zero-point terms added, r²SCAN+rVV10 was off by 0.27 eV on average (31% of their mean size), and too low in 2. On the same structures the error was 0.26 eV (30%) in HSE06-D3(BJ), 0.28 eV (33%) in rev-vdW-DF2, 0.48 eV (56%) in RPBE. Of 5 differences over 0.3 eV between those cases, r²SCAN+rVV10 had the right sign in 3, and was off by 0.45 eV (55%) on average. One reference was measured in supercritical CO₂, and one is our slope through two measured rates. No barrier of a metal precursor, or on a nitride, was checked. As a rough test of energies, one molecule's ligand exchanges in r²SCAN+rVV10 released this share of a whole cycle's measured heat, which includes the film's condensation: 72% for Al₂O₃. RPBE has no dispersion term, so can put a state that dispersion binds, as it does a large adsorbed molecule, far too high. The methods' agreement is therefore also counted without it."], "members": [{"member": "Et", "note": "Its own record lists a doubt.", "r²SCAN+rVV10": -0.87, "HSE06-D3(BJ)": -0.86, "rev-vdW-DF2": -0.79, "RPBE": -0.03, "ωB97M-V": -0.82}, {"member": "Me", "note": "Its own record lists a doubt.", "r²SCAN+rVV10": -0.8, "HSE06-D3(BJ)": -0.8, "rev-vdW-DF2": -0.71, "RPBE": 0.0, "ωB97M-V": -0.77}], "agreement": {"margin": 0.03, "all methods but RPBE": {"on_each_member's_sign": {"agree": 2, "disagree": 0}, "on_each_pair's_order": {"agree": 1, "disagree": 0}}, "all methods": {"on_each_member's_sign": {"agree": 0, "disagree": 0, "too_close_to_tell": 2}, "on_each_pair's_order": {"agree": 0, "disagree": 0, "too_close_to_tell": 1}}, "HSE06-D3(BJ) against r²SCAN+rVV10": {"on_each_member's_sign": {"agree": 2, "disagree": 0}, "on_each_pair's_order": {"agree": 1, "disagree": 0}, "mean_difference": 0.005, "mean_absolute_difference_as_percent_of_the_mean_size": 0.6, "mean_absolute_difference_in_changes_between_members_as_percent_of_their_mean_size": 14.3}, "rev-vdW-DF2 against r²SCAN+rVV10": {"on_each_member's_sign": {"agree": 2, "disagree": 0}, "on_each_pair's_order": {"agree": 1, "disagree": 0}, "mean_difference": 0.085, "mean_absolute_difference_as_percent_of_the_mean_size": 10.2, "mean_absolute_difference_in_changes_between_members_as_percent_of_their_mean_size": 14.3}, "ωB97M-V against r²SCAN+rVV10": {"on_each_member's_sign": {"agree": 2, "disagree": 0}, "on_each_pair's_order": {"agree": 1, "disagree": 0}, "mean_difference": 0.04, "mean_absolute_difference_as_percent_of_the_mean_size": 4.8, "mean_absolute_difference_in_changes_between_members_as_percent_of_their_mean_size": 28.6}, "RPBE against r²SCAN+rVV10": {"on_each_member's_sign": {"agree": 0, "disagree": 0, "too_close_to_tell": 2}, "on_each_pair's_order": {"agree": 0, "disagree": 0, "too_close_to_tell": 1}, "mean_difference": 0.82, "mean_absolute_difference_as_percent_of_the_mean_size": 98.2, "mean_absolute_difference_in_changes_between_members_as_percent_of_their_mean_size": 57.1}}}, {"quantity": "the reaction energy, in eV", "methods_and_checks": ["Plane-wave PAW DFT on slabs in the DFT code, with no zero-point terms. A learned potential proposed the structures, r²SCAN+rVV10 converged them, and any other method is a single point on those. This sort of step missed our check against measurements. Against 4 measured apparent activation energies, of silanes with silica's OH and of water with Al–CH₃, with zero-point terms added, r²SCAN+rVV10 was off by 0.27 eV on average (31% of their mean size), and too low in 2. On the same structures the error was 0.26 eV (30%) in HSE06-D3(BJ), 0.28 eV (33%) in rev-vdW-DF2, 0.48 eV (56%) in RPBE. Of 5 differences over 0.3 eV between those cases, r²SCAN+rVV10 had the right sign in 3, and was off by 0.45 eV (55%) on average. One reference was measured in supercritical CO₂, and one is our slope through two measured rates. No barrier of a metal precursor, or on a nitride, was checked. As a rough test of energies, one molecule's ligand exchanges in r²SCAN+rVV10 released this share of a whole cycle's measured heat, which includes the film's condensation: 72% for Al₂O₃. RPBE has no dispersion term, so can put a state that dispersion binds, as it does a large adsorbed molecule, far too high. The methods' agreement is therefore also counted without it."], "members": [{"member": "Et", "note": "Its own record lists a doubt.", "r²SCAN+rVV10": -1.29, "HSE06-D3(BJ)": -1.24, "rev-vdW-DF2": -1.24, "RPBE": -1.39, "ωB97M-V": -1.23}, {"member": "Me", "note": "Its own record lists a doubt.", "r²SCAN+rVV10": -1.16, "HSE06-D3(BJ)": -1.1, "rev-vdW-DF2": -1.11, "RPBE": -1.06, "ωB97M-V": -1.1}], "agreement": {"margin": 0.03, "all methods but RPBE": {"on_each_member's_sign": {"agree": 2, "disagree": 0}, "on_each_pair's_order": {"agree": 1, "disagree": 0}}, "all methods": {"on_each_member's_sign": {"agree": 2, "disagree": 0}, "on_each_pair's_order": {"agree": 1, "disagree": 0}}, "HSE06-D3(BJ) against r²SCAN+rVV10": {"on_each_member's_sign": {"agree": 2, "disagree": 0}, "on_each_pair's_order": {"agree": 1, "disagree": 0}, "mean_difference": 0.055, "mean_absolute_difference_as_percent_of_the_mean_size": 4.5, "mean_absolute_difference_in_changes_between_members_as_percent_of_their_mean_size": 7.7}, "rev-vdW-DF2 against r²SCAN+rVV10": {"on_each_member's_sign": {"agree": 2, "disagree": 0}, "on_each_pair's_order": {"agree": 1, "disagree": 0}, "mean_difference": 0.05, "mean_absolute_difference_as_percent_of_the_mean_size": 4.1, "mean_absolute_difference_in_changes_between_members_as_percent_of_their_mean_size": 0.0}, "ωB97M-V against r²SCAN+rVV10": {"on_each_member's_sign": {"agree": 2, "disagree": 0}, "on_each_pair's_order": {"agree": 1, "disagree": 0}, "mean_difference": 0.06, "mean_absolute_difference_as_percent_of_the_mean_size": 4.9, "mean_absolute_difference_in_changes_between_members_as_percent_of_their_mean_size": 0.0}, "RPBE against r²SCAN+rVV10": {"on_each_member's_sign": {"agree": 2, "disagree": 0}, "on_each_pair's_order": {"agree": 1, "disagree": 0}, "mean_difference": 0.0, "mean_absolute_difference_as_percent_of_the_mean_size": 8.2, "mean_absolute_difference_in_changes_between_members_as_percent_of_their_mean_size": 153.8}}}]}